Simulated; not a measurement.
{"formula": "SrCu2GeS4", "space_group": "Pmn2_1", "property": "refractive index and optical absorption", "method": {"name": "r²SCAN by independent particles, moved to HSE06's gap, without excitons, local fields, phonons or spin–orbit coupling", "program": "dft", "known_error": "In our tests on 54 crystals with direct gaps over 1.2 eV, it missed the refractive index measured below the gap by 3% on average, while Abbe numbers were about a quarter too high, and absorption near the edge was often only half the measured."}, "notes": ["The onsets share the error of HSE06's gap. In our tests on 80 compounds of Cu or Ag, HSE06 missed the measured gap by 0.35 eV on average, and was usually too narrow.", "The remaining notes are on the crystal's structure and ground state.", "r²SCAN puts Cu's and Ag's filled d levels too high, so such a compound's gap is typically 0.6 to 1.1 eV too narrow, and can close."], "values": {"refractive_index_at_long_wavelengths": 2.48, "electronic_permittivity": 6.16, "refractive_index_at_589_nm": 2.68, "refractive_index_at_589_nm_by_polarisation": {"along a": 2.67, "along b": 2.64, "along c": 2.73}, "birefringence_at_long_wavelengths": 0.068, "birefringence_at_589_nm": 0.088, "abbe_number": null, "onset_of_direct_absorption_at_1_per_μm_eV": 2.58, "onset_above_band_gap_eV": 0.17, "onset_of_direct_absorption_at_10_per_μm_eV": 3.12, "direct_absorption_at_589_nm_per_μm": 0, "efficiency_of_an_ideal_solar_cell_0.5_μm_thick_by_direct_absorption_percent": 10.5}, "structure": {"cell": {"a": 8.662, "b": 6.229, "c": 6.295}, "sites": [["Sr", "2a", 0, 0.246, 0], ["Cu", "4b", 0.2502, 0.6912, 0.0043], ["Ge", "2a", 0, 0.8006, 0.4914], ["S", "2a", 0, 0.1542, 0.54], ["S", "2a", 0, 0.7625, 0.137], ["S", "4b", 0.1993, 0.6431, 0.6486]], "relaxed_in": "r²SCAN", "starting_structure": "a calculated one from the Alexandria database"}, "ground_state": {"method": "r²SCAN", "program": "dft", "energy_above_hull_meV_per_atom": 53, "magnetic_order": "none"}, "notes_on_the_results": {"notes": ["Every transition is moved up by 0.91 eV, which makes the least direct gap 2.49 eV, as in HSE06. The band gap in HSE06 is 2.42 eV, and without phonons nothing is absorbed between the two.", "The transition across r²SCAN's least direct gap, at Γ, is allowed: its Kane energy 2|p|²/m is 1.37 eV, as a mean over polarisations (0.00 along a, 4.1 along b and 0.00 along c). Another strong transition lies only 0.11 eV higher, and isn't counted.", "Some polarisation reaches 1 per μm at 2.50 eV, and at 2.83 eV all of them do, a spread of 0.33 eV. By axis, it is first reached at 2.83 eV along a, 2.50 eV along b and 2.61 eV along c.", "Up to 9 eV, the mean ε₂, smoothed by 0.1 eV, has peaks of 4.6 at 3.5 eV, 6.4 at 4.6 eV and 8.0 at 8.1 eV.", "The mean index rises by 0.2421 from 656 to 486 nm, for an Abbe number of 6.9, which doesn't count, since the crystal absorbs at or near those wavelengths.", "Sunlight (AM1.5G) offers 7.3 mA/cm² above the band gap of 2.42 eV, of which a film 500 nm thick on a mirror, with no reflection at its front, absorbs 5.4 by direct transitions. With only the radiative loss of a perfect absorber with that gap, a film's efficiency would be 10.5%.", "The remaining notes are on the crystal's structure and ground state.", "The crystal lies 53 meV per atom above another structure of this formula, one from the Materials Project in space group P3_221."]}, "run_times": {"this_property": ["HSE06 single point with band energies (16 atoms, 36 k-points, bands at 8 k-points): 36 s on 16 vCPUs (AMD EPYC).", "r²SCAN single point with independent-particle optics (16 atoms, 72 k-points, 36-point k-mesh for the optics, 161 bands, k·p interpolation between the k-points): 90 s on 4 vCPUs (Intel Xeon).", "r²SCAN single point with independent-particle optics (16 atoms, 72 k-points, 1 k-point for the optics, 37 empty bands): 49 s on 4 vCPUs (Intel Xeon).", "Together these used 19 vCPU-minutes."]}}